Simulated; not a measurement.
{"reaction": "[Ru(H₂O)₆]³⁺ + C₂H₃N₃ ⇌ [Ru(C₂H₃N₃)(H₂O)₅]³⁺ + H₂O", "what": "Binding of C₂H₃N₃, to give Ru(III) with 1 × 1,2,4-triazole, at a net charge of +3", "ligand": {"name": "1,2,4-triazole", "as_a_neutral_molecule": "C₂H₃N₃", "SMILES_without_its_movable_protons,_and_with_its_donors_numbered": "c1[n:3]c[n-:1][n:2]1"}, "about": "An equilibrium in water at 25 °C and infinite dilution, of the sort that decides what wet etches, cleans and polishes dissolve and keep in solution. A complex here has one central atom, and is given in its lowest form found, with whatever number of bound waters that has. Ions and ligands are crossed to fill series, so many of these species would really precipitate, polymerise or react further, or form too slowly to be seen, and none of that is considered.", "series": ["Binding of C₂H₃N₃, to give M(III) with 1 × 1,2,4-triazole, at a net charge of +3", "Binding of L, with a charge of 0, to give Ru(III) with 1 × L, at a net charge of +3", "Binding of C₂H₃N₃, to give Ru(III) with n × 1,2,4-triazole, at a net charge of +3"], "method": {"solvent": "There are two models of the water, both inside a continuum. The fuller one gives each solute 12 explicit outer waters, beyond any that are bound to its centre. The other has no outer waters. The continuum has no hydrogen bonds, and hydrates small or highly charged ions too weakly, so without outer waters a reaction that neutralises charge is often too favourable by many powers of ten.", "structures": "The learned potential OrbMol-v2, with a cheap continuum and corrections from DFT, searched the number of bound waters, the donors, the protons' places, the shape and the conformation. The lowest forms were then relaxed in B3LYP-D4 by PySCF, in C-PCM water with SMD's radii, with def2-SVP on H to F, def2-TZVP on heavier atoms (less the main groups' f functions), and diffuse functions on N, chalcogens and halogens. They were ranked by their free energy in ωB97M-V, the main method, less 8 kJ/mol for each bound water, which is our estimate of its gain from outer waters. The lowest was given outer waters, as were any close second and any likely form with one or two more bound waters, which may last only among outer ones. The lowest of those was then taken, by that method and the potential's vibrations, or by DFT's own where those were in doubt. It's used in every method. The model with no outer waters uses the form from which that cluster was begun, which needn't be its own lowest. Except under its clusters, a species is described below as it is with no outer waters.", "outer_waters": "The learned potential searched about 250 arrangements of the outer waters on that form, and B3LYP-D4 relaxed the whole of the likeliest cluster in which the solute keeps its protons and ligands. Its vibrations are from one-sided differences of DFT's forces, less the potential's estimate of their anharmonic error. A solute X has the chemical potential of X(H₂O)₁₂, less that of (H₂O)₁₂ at a twelfth of the liquid's concentration. One minimum so stands for the liquid's many arrangements. Bound waters may come off as it relaxes, which leaves more than 12 outer ones, and those further ones are subtracted at water's own chemical potential. The solute's conformation isn't searched again among the waters, so it may keep an inner hydrogen bond that they would really open. A free ligand, or an ion with only water's ligands, usually has the mean of two or three independent searches. Any CCSD(T) value with outer waters is ωB97M-V's, plus what CCSD(T) changes in the reaction without them, in which each proton is for this counted as H₃O⁺ less H₂O. There is none if a species has another form among the waters.", "free_energies": "All methods share the terms for nuclear motion: a rigid rotor with B3LYP-D4's unscaled harmonic vibrations, from differences of its forces, with Grimme's free-rotor entropy for modes under about 100 cm⁻¹. Small imaginary wavenumbers, which waters' nearly free turns often give, count as real. The terms include the spin's multiplicity and the symmetry number, which for a complex and its clusters is that of its donors on the nearest ideal polyhedron, halved if it's chiral and its ligand isn't. A linear complex has the whole molecule's, if that is larger. Other forms, conformers and orbital degeneracy aren't counted. Solutes are at 1 mol/L, and water is the pure liquid.", "energies": "Final energies are single points by PySCF, in the def2-TZVPD basis with density fitting, in SMD's continuum of water at 25 °C, with SMD18's radii for Br and I and at least 2 Å for each metal. Elements past Kr have def2's scalar-relativistic core potentials, and there is no other relativity, no spin–orbit coupling and no counterpoise correction. The second continuum is C-PCM, with 1.2 times the van der Waals radii (1.32 Å for H, and at least 2.4 Å for metals) and no surface tensions. The values in a vacuum are on the same structures. There most ions with two or more negative charges don't bind their last electrons, which only the basis holds in. Open shells are unrestricted. Several fillings of the centre's open shell were tried where its levels lie close.", "water": "With outer waters, a water molecule's chemical potential is the step from (H₂O)₁₂ to (H₂O)₁₃, by the means of about 16 searches of each. Without them, it's that of one molecule in the continuum, at 55.34 mol/L.", "properties": "Charges, spins and Wiberg's bond orders are of ωB97M-V's orbitals in SMD, in intrinsic atomic orbitals that are built on the free atoms' Hartree–Fock orbitals. The frontier levels are that calculation's too, where the lowest empty one is often a diffuse state, and the dipole is about the centre of mass.", "tests": "Of 464 species that were searched again with twice the starts, 13 came out over 14 kJ/mol lower with outer waters, which is 2.5 powers of ten in a constant, and 13 as much higher. The largest fall was 25 kJ/mol. Of 925 searches of outer waters on ions that had several, 1 ended over 25 kJ/mol above their middle one, or the lower of two. Such a stray is left out, but wouldn't be noticed in a complex with a ligand, which nearly always has only one. In 189 reactions with no outer waters, ωB97M-V/def2-QZVPPD was 2.9 kJ/mol from the main method on average (4.2% of their free energies' mean size). In 189 reactions with no outer waters, ωB97M-V by Psi4 was 0.9 kJ/mol from the main method on average (1.3% of their free energies' mean size).", "runs": "The runs below include those on rival forms, whose warnings needn't apply to the forms that are used."}, "results": [{"model": "with 12 outer waters", "equation": "[Ru(H₂O)₆]³⁺ + C₂H₃N₃ ⇌ [Ru(C₂H₃N₃)(H₂O)₅]³⁺ + H₂O", "known_error": "Against 553 binding constants that were measured, or follow from measured constants, ωB97M-V's values with 12 outer waters were 2.5 powers of ten off on average (50% of their mean size), with a mean error of +1.8. The other methods' average misses were: PBE0-D3(BJ) 3.3, r²SCAN-D4 2.9, CCSD(T) 2.5 (on 131). Between like-charged cases that differ only in the ion or the ligand, the 2741 changes were off by 67% of their measured mean size, and 92% of the 1754 of a power of ten or more had the right sign. Within one oxidation state, the 2708 changes were off by 67% of their measured mean size, and 92% of the 1736 of a power of ten or more had the right sign. The check of ωB97M-V, whose marks were 2 powers of ten, 50% and 85%, was missed. For the 270 with a ligand that we class, like this one, as binding by one donor, the mean error was +0.3, with a standard deviation of 1.9. Too few have this case's charges or this ion or this ligand to give an error for those.", "scatter": "Independent searches of one solute's outer waters scatter by about 6 kJ/mol, which here is a standard deviation of about 1.3 in the value.", "log₁₀ K of binding": {"ωB97M-V": 6.7, "PBE0-D3(BJ)": 6.8, "r²SCAN-D4": 7.0}, "agreement": "The 3 methods agree in sign, and span 0.3, or 4% of ωB97M-V's value. They share the structures and the model of the water, whose errors aren't in that spread."}, {"model": "with no outer waters", "equation": "[Ru(H₂O)₆]³⁺ + C₂H₃N₃ ⇌ [Ru(C₂H₃N₃)(H₂O)₅]³⁺ + H₂O", "known_error": "Against 553 binding constants that were measured, or follow from measured constants, ωB97M-V's values with no outer waters were 9.3 powers of ten off on average (185% of their mean size), with a mean error of +9.3. The other methods' average misses were: PBE0-D3(BJ) 10.0, r²SCAN-D4 10.1, LC-ωPBE-D3(BJ) 10.4, CCSD(T) 9.1 (on 188). Between like-charged cases that differ only in the ion or the ligand, the 2741 changes were off by 121% of their measured mean size, and 93% of the 1754 of a power of ten or more had the right sign. Within one oxidation state, the 2708 changes were off by 120% of their measured mean size, and 93% of the 1736 of a power of ten or more had the right sign. The check of ωB97M-V, whose marks were 2 powers of ten, 50% and 85%, was missed. For the 270 with a ligand that we class, like this one, as binding by one donor, the mean error was +6.9, with a standard deviation of 5.1. Too few have this case's charges or this ion or this ligand to give an error for those.", "log₁₀ K of binding": {"ωB97M-V": 8.9, "PBE0-D3(BJ)": 10.5, "r²SCAN-D4": 10.3, "LC-ωPBE-D3(BJ)": 10.3}, "agreement": "The 4 methods agree in sign, and span 1.6, or 18% of ωB97M-V's value. They share the structures and the model of the water, whose errors aren't in that spread.", "in_another_continuum": {"ωB97M-V in C-PCM": 13.9}}], "free_energy's_parts_kJ_per_mol": {"ωB97M-V energy in a vacuum": -270.4, "ωB97M-V SMD solvation": 206.9, "B3LYP-D4 nuclear motion, with spin and symmetry": 12.9, "total with no outer waters": -50.7, "ωB97M-V change to the model with outer waters": 12.3, "total with 12 outer waters": -38.3}, "species": [{"species": "[Ru(H₂O)₆]³⁺", "spin": "doublet", "spins_tried": ["doublet"], "ωB97M-V_⟨S²⟩": 0.752, "coordination_number": 6, "shape": "octahedral", "bonds_to_the_centre": [{"donor": "H₂O", "B3LYP-D4_lengths_Å": [2.025, 2.026, 2.033, 2.034, 2.084, 2.084], "ωB97M-V_bond_orders": [0.41, 0.41, 0.41, 0.41, 0.35, 0.35]}], "ωB97M-V_charges_e": {"Ru": 1.47, "H₂O, on average": 0.26}, "ωB97M-V_spin_on_the_centre": 0.92, "most_positive_proton": {"on": "O", "ωB97M-V_charge_e": 0.459, "B3LYP-D4_bond_length_Å": 0.975}, "ωB97M-V_levels_eV": {"highest filled": -10.667, "lowest empty": -1.834}, "ωB97M-V_dipole_D": 0.03, "ωB97M-V_SMD_solvation_energy_kJ_per_mol": -1990.6, "B3LYP-D4_zero_point_energy_kJ_per_mol": 409.2, "symmetry_number": 24, "searched": {"relaxations by the learned potential": 396, "constitutions ranked by DFT": 6, "forms that DFT began to relax": 10}, "its_clusters_with_outer_waters": [{"hydrogen_bonds_given_to_the_outer_waters": 12, "hydrogen_bonds_taken_from_them": 2, "ωB97M-V_charge_on_them_e": 0.99, "B3LYP-D4_bonds_to_the_centre_Å": {"H₂O": [2.018, 2.02, 2.039, 2.05, 2.105, 2.11]}, "ωB97M-V_chemical_potential_less_that_with_no_outer_waters_kJ_per_mol": -108.7}, {"hydrogen_bonds_given_to_the_outer_waters": 12, "hydrogen_bonds_taken_from_them": 2, "ωB97M-V_charge_on_them_e": 0.98, "B3LYP-D4_bonds_to_the_centre_Å": {"H₂O": [2.026, 2.027, 2.041, 2.057, 2.096, 2.103]}, "ωB97M-V_chemical_potential_less_that_with_no_outer_waters_kJ_per_mol": -104.3}, {"hydrogen_bonds_given_to_the_outer_waters": 12, "hydrogen_bonds_taken_from_them": 2, "ωB97M-V_charge_on_them_e": 1.02, "B3LYP-D4_bonds_to_the_centre_Å": {"H₂O": [2.021, 2.027, 2.031, 2.058, 2.094, 2.121]}, "ωB97M-V_chemical_potential_less_that_with_no_outer_waters_kJ_per_mol": -104.6}]}, {"species": "C₂H₃N₃", "spin": "singlet", "the_ligands'_movable_protons_are_on": {"ring N (like atom 1)": 1}, "most_positive_proton": {"on": "N", "ωB97M-V_charge_e": 0.378, "B3LYP-D4_bond_length_Å": 1.02}, "ωB97M-V_most_negative_donor's_charge_e": -0.51, "ωB97M-V_levels_eV": {"highest filled": -10.079, "lowest empty": 1.347}, "ωB97M-V_dipole_D": 4.02, "ωB97M-V_SMD_solvation_energy_kJ_per_mol": -46.5, "B3LYP-D4_zero_point_energy_kJ_per_mol": 157.5, "symmetry_number": 1, "searched": {"relaxations by the learned potential": 132, "constitutions ranked by DFT": 2, "forms that DFT began to relax": 2}, "its_clusters_with_outer_waters": [{"hydrogen_bonds_given_to_the_outer_waters": 1, "hydrogen_bonds_taken_from_them": 3, "ωB97M-V_charge_on_them_e": -0.1, "ωB97M-V_chemical_potential_less_that_with_no_outer_waters_kJ_per_mol": 20.5}, {"hydrogen_bonds_given_to_the_outer_waters": 1, "hydrogen_bonds_taken_from_them": 3, "ωB97M-V_charge_on_them_e": -0.1, "ωB97M-V_chemical_potential_less_that_with_no_outer_waters_kJ_per_mol": 21.4}, {"hydrogen_bonds_given_to_the_outer_waters": 1, "hydrogen_bonds_taken_from_them": 2, "ωB97M-V_charge_on_them_e": -0.1, "ωB97M-V_chemical_potential_less_that_with_no_outer_waters_kJ_per_mol": 20.8}]}, {"species": "[Ru(C₂H₃N₃)(H₂O)₅]³⁺", "spin": "doublet", "spins_tried": ["doublet"], "ωB97M-V_⟨S²⟩": 0.753, "coordination_number": 6, "shape": "octahedral", "opposite_each_other": ["H₂O and H₂O", "H₂O and H₂O", "H₂O and ring N (like atom 1) of C₂H₃N₃"], "bonds_to_the_centre": [{"donor": "ring N (like atom 1) of C₂H₃N₃", "B3LYP-D4_lengths_Å": [2.029], "ωB97M-V_bond_orders": [0.49]}, {"donor": "H₂O", "B3LYP-D4_lengths_Å": [2.033, 2.035, 2.037, 2.05, 2.119], "ωB97M-V_bond_orders": [0.41, 0.4, 0.42, 0.38, 0.29]}], "ωB97M-V_charges_e": {"Ru": 1.4, "C₂H₃N₃": 0.39, "H₂O, on average": 0.24}, "ωB97M-V_spin_on_the_centre": 0.93, "the_ligands'_movable_protons_are_on": {"ring N (like atom 3)": 1}, "most_positive_proton": {"on": "O", "ωB97M-V_charge_e": 0.458, "B3LYP-D4_bond_length_Å": 0.975}, "ωB97M-V_levels_eV": {"highest filled": -10.368, "lowest empty": -1.787}, "ωB97M-V_dipole_D": 4.36, "ωB97M-V_SMD_solvation_energy_kJ_per_mol": -1799.4, "B3LYP-D4_zero_point_energy_kJ_per_mol": 504.7, "symmetry_number": 4, "searched": {"relaxations by the learned potential": 704, "constitutions ranked by DFT": 29, "forms that DFT began to relax": 16}, "B3LYP-D4_harmonic_wavenumbers_cm⁻¹": "24i 56 81 124 166 170 174 181 187 192 214 234 256 274 296 308 315 384 400 413 434 455 476 506 533 535 562 630 697 700 719 765 808 833 866 890 913 928 981 1000 1094 1126 1170 1242 1358 1452 1543 1565 1583 1597 1599 1609 1626 3290 3297 3364 3566 3686 3690 3696 3716 3735 3765 3766 3772 3786", "B3LYP-D4_atoms_Å": "Ru 0.000 0.000 0.000; C 3.082 -1.974 1.783; N 2.257 -2.004 2.865; C 1.119 -1.376 2.507; N 1.256 -0.985 1.253; N 2.487 -1.358 0.792; H 4.082 -2.403 1.764; H 0.248 -1.226 3.141; O 1.572 -0.002 -1.295; O -1.288 1.011 -1.345; O -0.673 -1.756 -0.774; O -1.579 -0.010 1.308; O 0.657 1.776 0.746; H 2.455 -2.421 3.777; H 2.298 -0.556 -0.907; H 1.396 -0.305 -2.204; H -1.394 1.964 -1.177; H -1.042 0.932 -2.284; H -1.331 -1.703 -1.492; H -0.016 -2.430 -1.024; H -1.419 0.301 2.217; H -2.401 0.410 0.998; H 1.332 1.767 1.450; H -0.019 2.433 0.995", "its_clusters_with_outer_waters": [{"hydrogen_bonds_given_to_the_outer_waters": 10, "hydrogen_bonds_taken_from_them": 1, "ωB97M-V_charge_on_them_e": 0.84, "B3LYP-D4_bonds_to_the_centre_Å": {"ring N (like atom 1) of C₂H₃N₃": [2.009], "H₂O": [2.022, 2.031, 2.081, 2.097, 2.101]}, "ωB97M-V_chemical_potential_less_that_with_no_outer_waters_kJ_per_mol": -81.7}], "the_first_cluster's_B3LYP-D4_atoms_Å": "Ru 0.000 0.000 0.000; C 1.111 -3.416 1.887; N 0.574 -2.810 2.985; C 0.135 -1.610 2.574; N 0.400 -1.496 1.280; N 1.017 -2.634 0.840; H 1.552 -4.411 1.899; H -0.354 -0.863 3.194; O 1.300 -0.905 -1.380; O -0.371 1.467 -1.429; O -1.607 -1.026 -0.672; O -1.246 0.903 1.424; O 1.557 1.085 0.723; H 0.512 -3.202 3.957; H 1.354 -1.865 -1.220; H 1.016 -0.739 -2.317; H -1.207 2.018 -1.386; H -0.266 1.096 -2.349; H -2.447 -0.509 -0.638; H -1.562 -1.626 -1.491; H -0.886 1.801 1.666; H -2.159 1.014 1.060; H 2.305 1.319 0.086; H 1.234 1.925 1.157; O 3.416 1.921 -0.911; H 2.850 2.610 -1.332; H 3.630 1.297 -1.622; O -3.483 0.860 -0.079; H -4.417 0.839 0.178; H -3.328 1.721 -0.529; O 0.443 -3.907 5.506; H 0.795 -3.339 6.210; H -0.460 -4.120 5.791; O -0.565 4.802 -0.148; H -0.619 5.767 -0.073; H 0.188 4.612 -0.756; O -1.483 -1.260 -5.026; H -1.159 -1.763 -5.817; H -2.308 -0.829 -5.297; O 1.401 3.639 -1.726; H 0.805 2.858 -1.683; H 1.395 3.913 -2.656; O 0.743 4.045 4.340; H -0.030 4.423 4.788; H 1.400 4.760 4.344; O 0.198 3.076 1.841; H -0.062 3.808 1.234; H 0.383 3.469 2.729; O -2.430 3.119 -1.238; H -2.740 3.469 -2.088; H -1.896 3.842 -0.823; O 0.324 0.166 -3.628; H 0.943 0.616 -4.223; H -0.329 -0.308 -4.206; O -1.528 -2.651 -2.672; H -1.527 -2.190 -3.548; H -0.702 -3.159 -2.649; O -0.477 -2.683 -7.107; H -0.473 -2.213 -7.956; H -0.968 -3.502 -7.284"}], "run_times": ["a search by a learned potential (OrbMol-v2, with a cheap continuum), with single points by B3LYP-D4 in C-PCM water in PySCF, 6 runs (3 to 24 atoms): 18 to 552 s each on 8 vCPUs (AMD EPYC, Intel Xeon).", "relaxation of the likeliest forms by B3LYP-D4 in C-PCM water, in PySCF, 2 runs (19 atoms): 747 to 863 s each on 8 vCPUs (AMD EPYC).", "a search by a learned potential (OrbMol-v2, with a cheap continuum), with single points and forces by B3LYP-D4 in C-PCM water in PySCF, 3 runs (19 to 24 atoms): 160 to 1,017 s each on 8 vCPUs (AMD EPYC, Intel Xeon).", "relaxation of the likeliest forms by B3LYP-D4 in C-PCM water, in PySCF, 2 runs (3 to 8 atoms): 17 to 44 s each on 4 vCPUs (AMD EPYC).", "vibrations by B3LYP-D4 in C-PCM water, in PySCF, 2 runs (3 to 8 atoms): 5 to 62 s each on 4 vCPUs (AMD EPYC).", "def2-TZVPD single points in PySCF, in four functionals in SMD water, and in ωB97M-V also in C-PCM and a vacuum, 9 runs (3 to 24 atoms): 11 to 1,483 s each on 4 vCPUs (AMD EPYC, Intel Xeon).", "vibrations by B3LYP-D4 in C-PCM water, in PySCF, 2 runs (19 to 24 atoms): 388 to 818 s each on 16 vCPUs (AMD EPYC, Intel Xeon).", "a search of outer waters by a learned potential (OrbMol-v2, with a cheap continuum), 7 runs (44 to 60 atoms): 694 to 1,574 s each on 32 vCPUs (AMD EPYC, Intel Xeon).", "relaxation with outer waters by B3LYP-D4 in C-PCM water, in PySCF, 6 runs (44 to 55 atoms): 395 to 1,447 s each on 16 vCPUs (AMD EPYC, Intel Xeon).", "vibrations with outer waters by B3LYP-D4 in C-PCM water, in PySCF, 16 runs (44 to 60 atoms): 1,163 to 2,635 s each on 32 vCPUs (AMD EPYC, Intel Xeon).", "def2-TZVPD single points in PySCF, in three functionals in SMD water, 6 runs (44 to 55 atoms): 509 to 2,246 s each on 16 vCPUs (AMD EPYC).", "relaxation of the likeliest forms by B3LYP-D4 in C-PCM water, in PySCF, 2 runs (24 atoms): 1,161 to 2,892 s each on 16 vCPUs (AMD EPYC).", "relaxation with outer waters by B3LYP-D4 in C-PCM water, in PySCF (60 atoms): 2,071 s on 32 vCPUs (AMD EPYC).", "def2-TZVPD single points in PySCF, in three functionals in SMD water (60 atoms): 2,011 s on 32 vCPUs (AMD EPYC)."]}